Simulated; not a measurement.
{"formula": "BaZnF4", "space_group": "Pnma", "property": "effective masses", "method": {"name": "r²SCAN without spin–orbit coupling or phonons, as the bare bands' conductivity masses, averaged over each edge's carriers at 300 K", "program": "The DFT code and BoltzTraP2 26.3.1", "known_error": "We have no test on bands as narrow as its holes', whose masses depend strongly on the functional, and whose real carriers often hop as small polarons, while in our tests the electrons' masses of 12 semiconductors were 8% off HSE06's."}, "notes": ["A carrier's mass is the harmonic mean over directions.", "The distance to the next band is the least at one k-point, among the states within 0.1 eV of the edge.", "Coordinates of k are in the reciprocal axes of the conventional cell.", "The remaining notes are on the crystal's structure and ground state.", "The gap of a halide in r²SCAN is typically 25 to 35% too narrow, by our tests."], "caution": "The crystal's structure or ground state is in some doubt; see the notes after the results.", "structure": {"cell": {"a": 5.763, "b": 4.24, "c": 14.493}, "sites": [["Ba", "4c", 0.2494, 0.25, 0.1029], ["Zn", "4c", 0.2823, 0.25, 0.8393], ["F", "4c", 0.0167, 0.25, 0.9267], ["F", "4c", 0.1054, 0.25, 0.7245], ["F", "4c", 0.2132, 0.25, 0.3306], ["F", "4c", 0.4928, 0.25, 0.9455]], "relaxed_in": "r²SCAN", "starting_structure": "a calculated one from the Materials Project"}, "values": {"electron_mass_mₑ": 0.54, "electron_masses_by_direction_mₑ": {"along a": 0.51, "along b": 0.53, "along c": 0.57}, "electron_density_of_states_mass_mₑ": 0.53, "effective_density_of_conduction_states_at_300_K_per_cm3": 9.7e+18, "conduction_bottom_at": "Γ", "distance_to_the_next_conduction_band_eV": 0.47, "hole_mass_mₑ": 5.6, "hole_masses_by_direction_mₑ": {"along a": 3.2, "along b": 4.9, "along c": 35}, "hole_density_of_states_mass_mₑ": 8.2, "effective_density_of_valence_states_at_300_K_per_cm3": 5.9e+20, "valence_top_at": "near k = (0, 0.48, 0)", "distance_to_the_next_valence_band_eV": 0.0}, "ground_state": {"method": "r²SCAN", "program": "dft", "energy_above_hull_meV_per_atom": 8, "magnetic_order": "none"}, "notes_on_the_results": {"notes": ["The remaining notes are on the crystal's structure and ground state.", "The crystal's relaxation began in space group Pmn2_1 with 24 atoms in the primitive cell, and ended within 0.03 Å of the higher symmetry of space group Pnma.", "Another structure of this formula, a measured one (COD 2104455) in space group Cmc2_1, lies 6 meV per atom below the crystal."]}, "run_times": {"this_property": ["r²SCAN single point with band energies, 6 runs (24 atoms, 24 k-points): from 11 s (bands at 36 k-points) to 34 s (bands at 320 k-points) on 16 vCPUs (AMD EPYC), summing to 2.1 min.", "r²SCAN single point with band energies (24 atoms, 24 k-points, bands at 1 k-point): 15 s on 4 vCPUs (AMD EPYC).", "BoltzTraP2, band interpolation and Boltzmann transport (24 atoms, 6 bands, 477 irreducible k-points): 9 s on 4 vCPUs (AMD EPYC).", "Together these used 35 vCPU-minutes."]}}